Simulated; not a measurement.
{"material": "Rh₂Sb on AlGaN₂(0001)", "family": "contacts to nitride semiconductors", "design": {"semiconductor": "AlGaN2", "face": "(0001)", "contact": "Rh2Sb"}, "name": "Rh₂Sb on AlGaN₂(0001)", "semiconductor": "AlGaN2", "semiconductor_face": "(0001)", "contact": "Rh2Sb", "contact_structure": "relaxed from COD 7222905", "contact_space_group": "Pnma", "spin": "none, so any magnetic order is left out", "terminating_element": null, "segregated_element": null, "method": "Periodic cells of alternating semiconductor and contact, each with two interfaces and its own orientation of the contact, which takes the strain. The learned potential PET-MAD chose each cell's endings and arrangement. Our DFT code then relaxed all but the semiconductor's middle in r²SCAN (PAW, 480 eV). A barrier joins r²SCAN's Fermi level to the bulk's HSE06 band edges through the electrostatic potential in that middle, with spin–orbit coupling in the valence edge. It is the named face's, and the interface energy is the mean of that face's and the opposite one's. The interface energy is against the bulk semiconductor and the strained contact, whose strain energy is the learned potential's, at the chemical potentials given, which are in the middle of any range that is left free, and against the pure element for any added atoms. That with no reservoir has each cell at the potentials that favour it least, of those that the two crystals allow with the difference between the two mixed elements held as given. A relaxation has settled once its forces are under 0.12 eV/Å and the next step promises under 0.03 eV, or once they are under 0.35 eV/Å and two steps have gained under 0.03 eV.", "check_against_measurements": {"summary": "This method failed its comparison with measurements on such contacts. Against published electron barriers of 13 contacts on GaN and AlN, it was 1.16 eV off (root mean square), though studies of n-type and p-type layers differ by more than that among themselves. Within one study, the difference between two contacts was 1.00 eV off, which is worse than the 0.42 eV of predicting none. AlGaN₂, BN, most compounds and interface energies are unchecked. That comparison came before the search was made to favour stoichiometric faces, and a rerun of most of its cases was still worse than predicting none. The calculated gaps of GaN and AlN are 3.15 and 5.61 eV, against a measured 3.43 (Liu et al., MRS Proceedings) and 6.02 (Physical Review B 82, 075208, 2010). So these values are this method's, and aren't known to be a real contact's.", "properties": {}}, "notes": ["across this face the ordered alloy is a stack of pure planes, and each face is tried with only three of its four endings, so which parent compound's layer the contact meets, and a surplus of up to a plane, needn't be a preference", "on this polar face the barrier is rough, as the potential's slope in the semiconductor's middle is followed in a straight line to the face", "every interface is clean and at 0 K; the search lets the outer 3 to 4 Å of each crystal mix, which for a reactive metal can take up most or all of the contact, as that may be only 11 Å thick", "the search is short and can miss the lowest arrangement, and the barriers have no image lowering or band bending", "the k-mesh is shifted to leave out the zone's centre, so states at a band's very edge aren't sampled; a negative barrier means that the Fermi level lies in the band, and its size is rough", "VASP supplied the band edges' small steps from the k-mesh to the true extrema, and the spin–orbit shift", "the two mixed elements' chemical potentials differ as the energies of formation of AlN and GaN do, or as nearly as the contact allows", "in choosing the cells, any more or less N than a stoichiometric face has was priced at whichever end of the semiconductor's range of chemical potentials favours it least", "AlGaN₂ is an ordered crystal, which stands for the alloy with equal parts", "the search could add or remove outer atoms, so the element that meets the contact needn't be the one that usually ends this face"], "electron_barrier_eV": 1.48, "hole_barrier_eV": 2.7, "hse06_band_gap_eV": 4.18, "interface_energy_J_per_m2": 1.77, "interface_energy_with_no_reservoir_J_per_m2": 1.97, "values_are": "means over the cells", "cells_without_a_result": 0, "barrier_standard_error_eV": 0.34, "barrier_standard_error_is": "from these cells' scatter", "chemical_potentials_against_the_elements_eV": {"Al": -2.6, "Ga": -0.65, "N": -0.65, "Rh": -0.28, "Sb": -0.55}, "cells": [{"contact_face": "(011)", "contact_strains_percent": [4.9, -6.1], "area_angstrom2": 51.4, "formula": "Al24Ga30N54Rh28Sb16", "electron_barrier_eV": 1.82, "hole_barrier_eV": 2.36, "interface_energy_J_per_m2": 1.69, "rough_electron_barrier_at_the_opposite_face_eV": 2.48, "k_mesh": [6, 4, 1], "largest_force_eV_per_angstrom": 0.097, "relaxation_settled": true, "thickest_mixed_layer_angstrom": 0.0, "contact_atoms": 44, "contact_atoms_over_3.6_angstrom_from_the_semiconductors": 30, "structure_from_the_learned_potential": {"lattice_angstrom": [[0.0, 5.448, 0.0], [-9.436, 0.0, 0.0], [-1.473, 1.396, 37.72]], "species": ["Rh", "Rh", "Rh", "Rh", "Rh", "Sb", "Sb", "Rh", "Rh", "Sb", "Sb", "Rh", "N", "N", "N", "N", "N", "N", "Ga", "Ga", "Ga", "Ga", "Ga", "Ga", "N", "N", "N", "N", "N", "N", "Al", "Al", "Al", "Al", "Al", "Al", "N", "N", "N", "N", "N", "N", "Ga", "Ga", "Ga", "Ga", "Ga", "Ga", "N", "N", "N", "N", "N", "N", "Al", "Al", "Al", "Al", "Al", "Al", "N", "N", "N", "N", "N", "N", "Ga", "Ga", "Ga", "Ga", "Ga", "Ga", "N", "N", "N", "N", "N", "N", "Al", "Al", "Al", "Al", "Al", "Al", "N", "N", "N", "N", "N", "N", "Ga", "Ga", "Ga", "Ga", "Ga", "Ga", "N", "N", "N", "N", "N", "N", "Al", "Al", "Al", "Al", "Al", "Al", "N", "N", "N", "N", "N", "N", "Ga", "Ga", "Ga", "Ga", "Ga", "Ga", "Rh", "Sb", "Sb", "Rh", "Sb", "Sb", "Rh", "Rh", "Rh", "Rh", "Rh", "Rh", "Rh", "Rh", "Sb", "Sb", "Sb", "Sb", "Rh", "Rh", "Rh", "Rh", "Rh", "Rh", "Rh", "Rh", "Sb", "Sb", "Sb", "Sb", "Rh", "Rh"], "cartesian_positions_angstrom": [[-5.745, 1.589, -15.176], [-1.172, 4.599, -14.95], [-0.359, 1.865, -15.005], [-5.177, 4.317, -14.889], [-7.832, 5.439, -13.967], [-2.98, 2.737, -13.707], [-7.72, 2.832, -13.582], [-3.127, 5.184, -12.695], [-5.228, 2.738, -12.568], [-5.714, 0.159, -12.531], [-0.525, 0.273, -12.522], [-0.821, 2.879, -12.455], [-3.142, 5.413, -10.558], [-4.755, 2.709, -10.51], [-1.534, 2.728, -10.467], [-6.26, -0.003, -10.475], [-0.028, 0.02, -10.456], [-7.886, 2.712, -10.497], [-3.144, 1.8, -9.957], [-7.866, 4.503, -9.917], [-4.683, 4.506, -9.832], [-6.334, 1.842, -9.842], [-1.602, 4.524, -9.818], [-9.406, 1.845, -9.789], [-3.146, 1.81, -7.941], [-7.863, 4.55, -7.917], [-4.712, 4.535, -7.884], [-1.578, 4.54, -7.871], [-6.291, 1.814, -7.877], [-0.002, 1.813, -7.843], [-7.86, 2.734, -7.317], [-4.71, 2.712, -7.328], [-1.585, 2.716, -7.318], [-6.295, 5.446, -7.325], [-3.146, 0.011, -7.317], [0.006, 5.444, -7.311], [-6.292, 5.446, -5.428], [-7.862, 2.729, -5.421], [-3.148, 5.453, -5.424], [-4.715, 2.722, -5.43], [0.0, -0.004, -5.418], [-1.581, 2.723, -5.423], [-7.862, 4.541, -4.756], [-9.437, 1.817, -4.765], [-4.719, 4.539, -4.764], [-6.29, 1.816, -4.764], [-1.575, 4.54, -4.761], [-3.148, 1.817, -4.755], [-7.864, 4.54, -2.798], [-9.436, 1.816, -2.798], [-4.718, 4.54, -2.798], [-6.291, 1.816, -2.798], [-1.573, 4.54, -2.798], [-3.145, 1.816, -2.798], [-6.291, 5.448, -2.226], [-7.864, 2.724, -2.226], [-3.145, 5.448, -2.226], [-4.718, 2.724, -2.226], [0.0, 0.0, -2.226], [-1.573, 2.724, -2.226], [-6.291, 5.448, -0.334], [-7.864, 2.724, -0.334], [-3.145, 5.448, -0.334], [-4.718, 2.724, -0.334], [0.0, 0.0, -0.334], [-1.573, 2.724, -0.334], [-7.864, 4.54, 0.334], [-9.436, 1.816, 0.334], [-4.718, 4.54, 0.334], [-6.291, 1.816, 0.334], [-1.573, 4.54, 0.334], [-3.145, 1.816, 0.334], [-7.864, 4.54, 2.3], [-9.436, 1.816, 2.3], [-4.718, 4.54, 2.3], [-6.291, 1.816, 2.3], [-1.573, 4.54, 2.3], [-3.145, 1.816, 2.3], [-6.291, 5.448, 2.872], [-7.864, 2.724, 2.872], [-3.145, 5.448, 2.872], [-4.718, 2.724, 2.872], [0.0, 0.0, 2.872], [-1.573, 2.724, 2.872], [-6.285, 5.448, 4.768], [-7.859, 2.726, 4.776], [-3.148, 5.451, 4.78], [-4.712, 2.725, 4.765], [-0.008, -0.006, 4.769], [-1.583, 2.726, 4.772], [-7.861, 4.552, 5.413], [-9.444, 1.816, 5.4], [-4.718, 4.532, 5.431], [-6.274, 1.817, 5.419], [-1.58, 4.537, 5.435], [-3.152, 1.819, 5.444], [-6.266, 1.819, 7.388], [-0.005, 1.812, 7.36], [-3.155, 1.819, 7.427], [-7.859, 4.564, 7.393], [-1.578, 4.532, 7.428], [-4.723, 4.526, 7.402], [-7.859, 2.72, 7.864], [-6.266, 0.014, 7.955], [-3.172, -0.002, 7.965], [-0.006, 0.018, 7.934], [-4.72, 2.732, 8.03], [-1.564, 2.696, 7.97], [-7.862, 2.74, 9.724], [-3.196, -0.02, 9.861], [-6.263, 0.026, 9.874], [-0.015, 0.017, 9.877], [-1.528, 2.664, 9.884], [-4.737, 2.733, 9.977], [-4.741, 4.558, 10.704], [-7.857, 4.528, 10.314], [-1.597, 4.516, 10.358], [-6.373, 1.842, 10.574], [-9.342, 1.834, 10.613], [-3.136, 1.784, 10.627], [-7.836, 2.083, 12.752], [-2.424, 4.109, 12.909], [-7.428, 4.809, 12.974], [-2.98, 1.38, 13.056], [-5.376, 1.968, 13.672], [-0.567, 1.503, 13.99], [-4.868, 4.697, 13.6], [-0.194, 4.102, 14.323], [-7.761, 0.645, 15.279], [-2.826, 3.003, 15.298], [-6.937, 3.385, 15.29], [-2.337, 0.217, 15.529], [-5.001, 1.42, 16.261], [-0.391, 2.195, 16.584], [-0.068, 4.786, 16.782], [-4.724, 4.317, 16.447], [-2.726, 1.572, 17.72], [-7.286, 2.078, 17.57], [-6.946, 4.957, 17.734], [-2.423, 4.125, 17.963], [-5.054, 3.019, 18.79], [-0.487, 0.672, 18.974], [-4.516, 0.309, 19.156], [-9.035, 3.387, 19.063], [-7.087, 1.428, 20.13], [-2.608, 2.152, 20.29], [-2.184, 4.768, 20.47], [-6.873, 4.311, 20.295], [-4.804, 1.521, 21.602], [-0.022, 2.058, 21.252], [-9.14, 4.928, 21.518], [-4.548, 4.076, 21.483]]}, "structure_relaxed_in_r2scan": {"lattice_angstrom": [[0.0, 5.448, 0.0], [-9.436, 0.0, 0.0], [-1.575, 1.383, 37.662]], "species": ["Rh", "Rh", "Rh", "Rh", "Rh", "Sb", "Sb", "Rh", "Rh", "Sb", "Sb", "Rh", "N", "N", "N", "N", "N", "N", "Ga", "Ga", "Ga", "Ga", "Ga", "Ga", "N", "N", "N", "N", "N", "N", "Al", "Al", "Al", "Al", "Al", "Al", "N", "N", "N", "N", "N", "N", "Ga", "Ga", "Ga", "Ga", "Ga", "Ga", "N", "N", "N", "N", "N", "N", "Al", "Al", "Al", "Al", "Al", "Al", "N", "N", "N", "N", "N", "N", "Ga", "Ga", "Ga", "Ga", "Ga", "Ga", "N", "N", "N", "N", "N", "N", "Al", "Al", "Al", "Al", "Al", "Al", "N", "N", "N", "N", "N", "N", "Ga", "Ga", "Ga", "Ga", "Ga", "Ga", "N", "N", "N", "N", "N", "N", "Al", "Al", "Al", "Al", "Al", "Al", "N", "N", "N", "N", "N", "N", "Ga", "Ga", "Ga", "Ga", "Ga", "Ga", "Rh", "Sb", "Sb", "Rh", "Sb", "Sb", "Rh", "Rh", "Rh", "Rh", "Rh", "Rh", "Rh", "Rh", "Sb", "Sb", "Sb", "Sb", "Rh", "Rh", "Rh", "Rh", "Rh", "Rh", "Rh", "Rh", "Sb", "Sb", "Sb", "Sb", "Rh", "Rh"], "cartesian_positions_angstrom": [[-5.698, 1.576, -15.191], [-1.168, 4.653, -14.878], [-0.231, 1.904, -14.938], [-5.162, 4.329, -14.877], [-7.774, 5.393, -13.982], [-2.599, 2.779, -13.448], [-7.5, 2.843, -13.64], [-3.111, 5.263, -12.699], [-5.063, 2.739, -12.632], [-5.68, 0.2, -12.533], [-0.461, 0.235, -12.495], [-0.273, 2.766, -12.279], [-3.154, 5.416, -10.559], [-4.774, 2.712, -10.509], [-1.542, 2.724, -10.464], [-6.279, 0.005, -10.498], [-0.058, 0.006, -10.42], [-7.989, 2.722, -10.507], [-3.163, 1.805, -9.966], [-7.886, 4.511, -9.916], [-4.702, 4.507, -9.846], [-6.372, 1.858, -9.899], [-1.632, 4.504, -9.812], [-9.467, 1.816, -9.725], [-3.163, 1.81, -7.939], [-7.878, 4.545, -7.919], [-4.731, 4.541, -7.891], [-1.597, 4.536, -7.859], [-6.324, 1.822, -7.912], [-0.021, 1.805, -7.801], [-7.875, 2.733, -7.309], [-4.735, 2.714, -7.346], [-1.61, 2.714, -7.304], [-6.311, 5.454, -7.337], [-3.165, 0.011, -7.317], [-0.012, 5.432, -7.295], [-6.301, 5.449, -5.435], [-7.87, 2.729, -5.416], [-3.159, 5.452, -5.423], [-4.729, 2.722, -5.44], [-0.008, -0.01, -5.406], [-1.594, 2.721, -5.412], [-7.867, 4.541, -4.756], [-9.447, 1.816, -4.766], [-4.73, 4.537, -4.77], [-6.298, 1.815, -4.766], [-1.587, 4.538, -4.758], [-3.163, 1.816, -4.757], [-7.864, 4.54, -2.798], [-9.436, 1.816, -2.798], [-4.718, 4.54, -2.798], [-6.291, 1.816, -2.798], [-1.573, 4.54, -2.798], [-3.145, 1.816, -2.798], [-6.291, 5.448, -2.226], [-7.864, 2.724, -2.226], [-3.145, 5.448, -2.226], [-4.718, 2.724, -2.226], [0.0, 0.0, -2.226], [-1.573, 2.724, -2.226], [-6.291, 5.448, -0.334], [-7.864, 2.724, -0.334], [-3.145, 5.448, -0.334], [-4.718, 2.724, -0.334], [0.0, 0.0, -0.334], [-1.573, 2.724, -0.334], [-7.864, 4.54, 0.334], [-9.436, 1.816, 0.334], [-4.718, 4.54, 0.334], [-6.291, 1.816, 0.334], [-1.573, 4.54, 0.334], [-3.145, 1.816, 0.334], [-7.864, 4.54, 2.3], [-9.436, 1.816, 2.3], [-4.718, 4.54, 2.3], [-6.291, 1.816, 2.3], [-1.573, 4.54, 2.3], [-3.145, 1.816, 2.3], [-6.291, 5.448, 2.872], [-7.864, 2.724, 2.872], [-3.145, 5.448, 2.872], [-4.718, 2.724, 2.872], [0.0, 0.0, 2.872], [-1.573, 2.724, 2.872], [-6.285, 5.448, 4.765], [-7.858, 2.725, 4.773], [-3.147, 5.45, 4.778], [-4.711, 2.724, 4.763], [-0.005, -0.007, 4.764], [-1.582, 2.724, 4.769], [-7.86, 4.551, 5.417], [-9.444, 1.813, 5.402], [-4.718, 4.531, 5.433], [-6.273, 1.814, 5.422], [-1.578, 4.536, 5.435], [-3.152, 1.818, 5.446], [-6.267, 1.815, 7.383], [-0.005, 1.808, 7.353], [-3.155, 1.819, 7.421], [-7.858, 4.561, 7.388], [-1.578, 4.531, 7.413], [-4.723, 4.525, 7.394], [-7.86, 2.716, 7.869], [-6.265, 0.01, 7.969], [-3.171, -0.005, 7.969], [-0.006, 0.012, 7.945], [-4.722, 2.732, 8.037], [-1.561, 2.698, 7.973], [-7.866, 2.73, 9.719], [-3.193, -0.026, 9.851], [-6.265, 0.023, 9.876], [-0.012, 0.014, 9.874], [-1.522, 2.668, 9.875], [-4.739, 2.735, 9.971], [-4.738, 4.562, 10.726], [-7.856, 4.518, 10.343], [-1.594, 4.518, 10.392], [-6.371, 1.84, 10.587], [-9.339, 1.825, 10.613], [-3.133, 1.785, 10.609], [-7.798, 2.158, 12.78], [-2.354, 4.128, 12.926], [-7.429, 4.846, 12.992], [-2.96, 1.318, 13.025], [-5.316, 1.898, 13.706], [-0.563, 1.508, 13.979], [-4.844, 4.655, 13.46], [-0.158, 4.066, 14.34], [-7.814, 0.685, 15.275], [-2.918, 2.96, 15.24], [-6.821, 3.421, 15.25], [-2.317, 0.184, 15.538], [-5.011, 1.396, 16.311], [-0.468, 2.204, 16.604], [-0.081, 4.804, 16.79], [-4.692, 4.323, 16.477], [-2.761, 1.566, 17.737], [-7.305, 2.101, 17.524], [-6.932, 4.974, 17.689], [-2.447, 4.095, 17.979], [-5.078, 3.023, 18.798], [-0.582, 0.679, 18.995], [-4.515, 0.307, 19.23], [-9.015, 3.408, 19.01], [-7.125, 1.409, 20.07], [-2.684, 2.186, 20.336], [-2.278, 4.772, 20.501], [-6.842, 4.316, 20.261], [-4.872, 1.56, 21.654], [-0.073, 2.076, 21.196], [-9.131, 4.937, 21.41], [-4.598, 4.101, 21.653]]}}, {"contact_face": "(001)", "contact_strains_percent": [0.5, -6.1], "area_angstrom2": 68.5, "formula": "Al32Ga40N72Rh41Sb24", "electron_barrier_eV": 1.14, "hole_barrier_eV": 3.04, "interface_energy_J_per_m2": 1.85, "rough_electron_barrier_at_the_opposite_face_eV": 2.77, "k_mesh": [6, 2, 1], "largest_force_eV_per_angstrom": 0.062, "relaxation_settled": true, "thickest_mixed_layer_angstrom": 0.0, "contact_atoms": 65, "contact_atoms_over_3.6_angstrom_from_the_semiconductors": 52, "structure_from_the_learned_potential": {"lattice_angstrom": [[0.0, 5.448, 0.0], [-12.582, 0.0, 0.0], [-0.113, -1.453, 39.317]], "species": ["Rh", "Rh", "Rh", "Rh", "Rh", "Rh", "Sb", "Sb", "Sb", "Rh", "Rh", "Rh", "Rh", "Rh", "Rh", "Sb", "Sb", "Sb", "N", "N", "N", "N", "N", "N", "N", "N", "Ga", "Ga", "Ga", "Ga", "Ga", "Ga", "Ga", "Ga", "N", "N", "N", "N", "N", "N", "N", "N", "Al", "Al", "Al", "Al", "Al", "Al", "Al", "Al", "N", "N", "N", "N", "N", "N", "N", "N", "Ga", "Ga", "Ga", "Ga", "Ga", "Ga", "Ga", "Ga", "N", "N", "N", "N", "N", "N", "N", "N", "Al", "Al", "Al", "Al", "Al", "Al", "Al", "Al", "N", "N", "N", "N", "N", "N", "N", "N", "Ga", "Ga", "Ga", "Ga", "Ga", "Ga", "Ga", "Ga", "N", "N", "N", "N", "N", "N", "N", "N", "Al", "Al", "Al", "Al", "Al", "Al", "Al", "Al", "N", "N", "N", "N", "N", "N", "N", "N", "Ga", "Ga", "Ga", "Ga", "Ga", "Ga", "Ga", "Ga", "N", "N", "N", "N", "N", "N", "N", "N", "Al", "Al", "Al", "Al", "Al", "Al", "Al", "Al", "N", "N", "N", "N", "N", "N", "N", "Ga", "Ga", "N", "Ga", "Ga", "Ga", "Ga", "Ga", "Ga", "Sb", "Sb", "Sb", "Rh", "Rh", "Rh", "Rh", "Rh", "Sb", "Sb", "Sb", "Rh", "Rh", "Rh", "Rh", "Rh", "Rh", "Sb", "Sb", "Sb", "Rh", "Rh", "Rh", "Rh", "Rh", "Rh", "Sb", "Sb", "Sb", "Rh", "Rh", "Rh", "Rh", "Rh", "Rh", "Sb", "Sb", "Sb", "Rh", "Rh", "Rh", "Rh", "Rh", "Rh", "Sb", "Sb", "Sb"], "cartesian_positions_angstrom": [[-7.738, 1.106, -15.676], [-3.546, 1.068, -15.566], [-11.912, 1.086, -15.556], [-7.739, 3.872, -15.104], [-11.912, 3.829, -15.07], [-3.557, 3.794, -15.061], [-1.458, 5.104, -14.141], [-5.621, 5.123, -14.118], [-9.805, 5.149, -14.06], [-5.702, 2.242, -13.949], [-9.774, 2.276, -13.971], [-1.44, 2.256, -13.774], [-12.046, 5.45, -12.639], [-3.473, 0.011, -12.636], [-7.593, 5.415, -12.534], [-11.765, 2.768, -12.477], [-7.756, 2.774, -12.487], [-3.702, 2.776, -12.442], [-6.364, 5.435, -10.572], [-12.547, 0.007, -10.555], [-3.171, 0.016, -10.533], [-4.638, 2.72, -10.48], [-9.384, 5.432, -10.549], [-11.067, 2.72, -10.46], [-7.853, 2.724, -10.403], [-1.598, 2.709, -10.454], [-1.567, 4.524, -9.955], [-4.757, 4.567, -9.915], [-6.239, 1.767, -9.89], [-9.467, 1.758, -9.891], [-10.969, 4.575, -9.888], [-7.879, 4.573, -9.785], [-0.073, 1.783, -9.808], [-3.088, 1.78, -9.756], [-4.727, 4.543, -7.921], [-6.279, 1.812, -7.918], [-1.572, 4.552, -7.924], [-9.442, 1.817, -7.912], [-11.005, 4.542, -7.904], [-7.861, 4.539, -7.845], [-12.581, 1.808, -7.863], [-3.149, 1.806, -7.832], [-1.569, 2.74, -7.322], [-7.863, 2.714, -7.332], [-9.444, 0.004, -7.315], [-4.724, 2.731, -7.323], [-11.006, 2.728, -7.33], [-3.143, 5.431, -7.32], [-6.283, 0.001, -7.313], [-0.004, 5.438, -7.324], [-9.44, 0.003, -5.421], [-11.007, 2.726, -5.431], [-6.288, 5.451, -5.421], [-7.863, 2.717, -5.433], [-3.148, 5.44, -5.423], [-4.724, 2.729, -5.427], [-0.001, -0.004, -5.425], [-1.572, 2.73, -5.424], [-11.011, 4.539, -4.762], [-12.581, 1.816, -4.768], [-7.864, 4.538, -4.768], [-9.438, 1.818, -4.762], [-4.718, 4.54, -4.757], [-6.291, 1.818, -4.76], [-1.572, 4.541, -4.758], [-3.146, 1.816, -4.77], [-11.009, 4.54, -2.798], [-12.582, 1.816, -2.798], [-7.864, 4.54, -2.798], [-9.436, 1.816, -2.798], [-4.718, 4.54, -2.798], [-6.291, 1.816, -2.798], [-1.573, 4.54, -2.798], [-3.145, 1.816, -2.798], [-9.436, 0.0, -2.226], [-11.009, 2.724, -2.226], [-6.291, 5.448, -2.226], [-7.864, 2.724, -2.226], [-3.145, 5.448, -2.226], [-4.718, 2.724, -2.226], [0.0, 0.0, -2.226], [-1.573, 2.724, -2.226], [-9.436, 0.0, -0.334], [-11.009, 2.724, -0.334], [-6.291, 5.448, -0.334], [-7.864, 2.724, -0.334], [-3.145, 5.448, -0.334], [-4.718, 2.724, -0.334], [0.0, 0.0, -0.334], [-1.573, 2.724, -0.334], [-11.009, 4.54, 0.334], [-12.582, 1.816, 0.334], [-7.864, 4.54, 0.334], [-9.436, 1.816, 0.334], [-4.718, 4.54, 0.334], [-6.291, 1.816, 0.334], [-1.573, 4.54, 0.334], [-3.145, 1.816, 0.334], [-11.009, 4.54, 2.3], [-12.582, 1.816, 2.3], [-7.864, 4.54, 2.3], [-9.436, 1.816, 2.3], [-4.718, 4.54, 2.3], [-6.291, 1.816, 2.3], [-1.573, 4.54, 2.3], [-3.145, 1.816, 2.3], [-9.436, 0.0, 2.872], [-11.009, 2.724, 2.872], [-6.291, 5.448, 2.872], [-7.864, 2.724, 2.872], [-3.145, 5.448, 2.872], [-4.718, 2.724, 2.872], [0.0, 0.0, 2.872], [-1.573, 2.724, 2.872], [-9.438, 0.001, 4.781], [-11.009, 2.724, 4.78], [-6.292, 5.45, 4.781], [-7.865, 2.724, 4.79], [-3.142, 5.447, 4.782], [-4.721, 2.724, 4.78], [-0.006, -0.001, 4.782], [-1.574, 2.728, 4.768], [-11.014, 4.542, 5.412], [-12.591, 1.82, 5.41], [-7.865, 4.545, 5.412], [-9.442, 1.816, 5.417], [-4.716, 4.542, 5.412], [-6.287, 1.816, 5.418], [-1.574, 4.531, 5.43], [-3.138, 1.821, 5.41], [-3.134, 1.824, 7.381], [-0.012, 1.824, 7.38], [-7.864, 4.543, 7.41], [-4.72, 4.544, 7.4], [-11.008, 4.545, 7.401], [-1.573, 4.52, 7.439], [-9.443, 1.812, 7.43], [-6.285, 1.813, 7.432], [-7.865, 2.732, 7.915], [-9.44, 5.435, 7.94], [-6.288, 5.434, 7.94], [-3.149, 0.026, 7.921], [-12.58, 0.026, 7.922], [-11.043, 2.728, 7.93], [-4.684, 2.728, 7.932], [-1.573, 2.685, 8.003], [-3.136, 0.049, 9.816], [-12.598, 0.048, 9.82], [-11.041, 2.736, 9.836], [-4.691, 2.733, 9.84], [-7.869, 2.727, 9.862], [-9.444, 5.438, 9.903], [-6.286, 5.437, 9.902], [-6.255, 1.833, 10.297], [-9.483, 1.833, 10.307], [-1.573, 2.679, 9.952], [-1.577, 4.533, 10.227], [-4.661, 4.551, 10.46], [-11.069, 4.552, 10.457], [-7.865, 4.553, 10.597], [-3.16, 1.794, 10.791], [-12.568, 1.795, 10.792], [-3.727, 4.22, 12.938], [-11.951, 4.217, 12.945], [-7.836, 3.794, 13.104], [-12.022, 1.568, 13.236], [-3.646, 1.57, 13.245], [-1.549, 3.563, 14.21], [-9.972, 3.441, 14.431], [-5.7, 3.442, 14.432], [-5.775, 0.906, 14.635], [-9.896, 0.906, 14.634], [-1.543, 0.972, 14.606], [-7.837, 5.086, 15.416], [-3.63, 5.084, 15.508], [-12.043, 5.085, 15.508], [-12.05, 2.355, 16.105], [-3.632, 2.353, 16.107], [-7.842, 2.334, 16.181], [-9.948, 3.648, 17.039], [-1.551, 3.667, 16.932], [-5.736, 3.646, 17.039], [-9.953, 0.761, 17.291], [-1.55, 0.777, 17.278], [-5.729, 0.759, 17.292], [-12.064, 4.318, 18.412], [-3.621, 4.316, 18.413], [-7.842, 4.338, 18.426], [-12.045, 1.421, 18.73], [-3.638, 1.418, 18.731], [-7.842, 1.427, 18.736], [-9.954, 2.731, 19.572], [-1.553, 2.726, 19.564], [-5.733, 2.727, 19.572], [-9.954, 0.009, 20.239], [-1.553, -0.002, 20.248], [-5.738, 0.004, 20.242], [-12.045, 4.143, 21.088], [-3.642, 4.136, 21.086], [-7.852, 4.164, 21.085], [-12.083, 1.59, 21.406], [-3.609, 1.582, 21.405], [-7.842, 1.633, 21.381], [-9.96, 3.52, 22.545], [-1.55, 3.512, 22.533], [-5.741, 3.512, 22.522], [-9.957, 0.942, 22.742], [-1.553, 0.928, 22.891], [-5.733, 0.936, 22.756]]}, "structure_relaxed_in_r2scan": {"lattice_angstrom": [[0.0, 5.448, 0.0], [-12.582, 0.0, 0.0], [-0.023, -1.423, 39.246]], "species": ["Rh", "Rh", "Rh", "Rh", "Rh", "Rh", "Sb", "Sb", "Sb", "Rh", "Rh", "Rh", "Rh", "Rh", "Rh", "Sb", "Sb", "Sb", "N", "N", "N", "N", "N", "N", "N", "N", "Ga", "Ga", "Ga", "Ga", "Ga", "Ga", "Ga", "Ga", "N", "N", "N", "N", "N", "N", "N", "N", "Al", "Al", "Al", "Al", "Al", "Al", "Al", "Al", "N", "N", "N", "N", "N", "N", "N", "N", "Ga", "Ga", "Ga", "Ga", "Ga", "Ga", "Ga", "Ga", "N", "N", "N", "N", "N", "N", "N", "N", "Al", "Al", "Al", "Al", "Al", "Al", "Al", "Al", "N", "N", "N", "N", "N", "N", "N", "N", "Ga", "Ga", "Ga", "Ga", "Ga", "Ga", "Ga", "Ga", "N", "N", "N", "N", "N", "N", "N", "N", "Al", "Al", "Al", "Al", "Al", "Al", "Al", "Al", "N", "N", "N", "N", "N", "N", "N", "N", "Ga", "Ga", "Ga", "Ga", "Ga", "Ga", "Ga", "Ga", "N", "N", "N", "N", "N", "N", "N", "N", "Al", "Al", "Al", "Al", "Al", "Al", "Al", "Al", "N", "N", "N", "N", "N", "N", "N", "Ga", "Ga", "N", "Ga", "Ga", "Ga", "Ga", "Ga", "Ga", "Sb", "Sb", "Sb", "Rh", "Rh", "Rh", "Rh", "Rh", "Sb", "Sb", "Sb", "Rh", "Rh", "Rh", "Rh", "Rh", "Rh", "Sb", "Sb", "Sb", "Rh", "Rh", "Rh", "Rh", "Rh", "Rh", "Sb", "Sb", "Sb", "Rh", "Rh", "Rh", "Rh", "Rh", "Rh", "Sb", "Sb", "Sb", "Rh", "Rh", "Rh", "Rh", "Rh", "Rh", "Sb", "Sb", "Sb"], "cartesian_positions_angstrom": [[-7.768, 1.015, -15.712], [-3.571, 1.0, -15.575], [-11.95, 1.004, -15.575], [-7.77, 3.777, -15.003], [-11.932, 3.747, -14.984], [-3.592, 3.736, -14.972], [-1.484, 5.06, -14.115], [-5.683, 5.03, -14.085], [-9.83, 5.036, -14.064], [-5.731, 2.107, -13.902], [-9.801, 2.107, -13.912], [-1.475, 2.187, -13.731], [-12.044, 5.478, -12.658], [-3.519, 0.025, -12.645], [-7.681, 5.408, -12.491], [-11.776, 2.75, -12.454], [-7.781, 2.741, -12.476], [-3.748, 2.76, -12.421], [-6.36, 5.437, -10.553], [-12.544, 0.018, -10.538], [-3.174, 0.024, -10.52], [-4.635, 2.727, -10.464], [-9.372, 5.438, -10.53], [-11.075, 2.73, -10.452], [-7.853, 2.725, -10.394], [-1.594, 2.721, -10.421], [-1.566, 4.538, -9.957], [-4.751, 4.576, -9.911], [-6.24, 1.765, -9.888], [-9.469, 1.763, -9.89], [-10.971, 4.586, -9.895], [-7.87, 4.57, -9.775], [-0.075, 1.784, -9.793], [-3.082, 1.779, -9.749], [-4.727, 4.545, -7.906], [-6.278, 1.813, -7.906], [-1.571, 4.559, -7.907], [-9.443, 1.818, -7.904], [-11.002, 4.545, -7.896], [-7.86, 4.537, -7.828], [-12.58, 1.81, -7.844], [-3.148, 1.808, -7.817], [-1.569, 2.745, -7.324], [-7.862, 2.714, -7.326], [-9.443, 0.004, -7.314], [-4.723, 2.734, -7.319], [-11.006, 2.732, -7.326], [-3.143, 5.433, -7.315], [-6.281, 0.001, -7.31], [-0.002, 5.439, -7.319], [-9.438, 0.004, -5.414], [-11.005, 2.727, -5.422], [-6.287, 5.452, -5.413], [-7.862, 2.717, -5.423], [-3.147, 5.442, -5.413], [-4.723, 2.729, -5.418], [0.002, -0.003, -5.415], [-1.571, 2.73, -5.417], [-11.009, 4.54, -4.765], [-12.58, 1.817, -4.772], [-7.863, 4.538, -4.773], [-9.437, 1.817, -4.765], [-4.717, 4.54, -4.76], [-6.29, 1.818, -4.762], [-1.571, 4.541, -4.762], [-3.144, 1.817, -4.774], [-11.009, 4.54, -2.798], [-12.582, 1.816, -2.798], [-7.864, 4.54, -2.798], [-9.436, 1.816, -2.798], [-4.718, 4.54, -2.798], [-6.291, 1.816, -2.798], [-1.573, 4.54, -2.798], [-3.145, 1.816, -2.798], [-9.436, 0.0, -2.226], [-11.009, 2.724, -2.226], [-6.291, 5.448, -2.226], [-7.864, 2.724, -2.226], [-3.145, 5.448, -2.226], [-4.718, 2.724, -2.226], [0.0, 0.0, -2.226], [-1.573, 2.724, -2.226], [-9.436, 0.0, -0.334], [-11.009, 2.724, -0.334], [-6.291, 5.448, -0.334], [-7.864, 2.724, -0.334], [-3.145, 5.448, -0.334], [-4.718, 2.724, -0.334], [0.0, 0.0, -0.334], [-1.573, 2.724, -0.334], [-11.009, 4.54, 0.334], [-12.582, 1.816, 0.334], [-7.864, 4.54, 0.334], [-9.436, 1.816, 0.334], [-4.718, 4.54, 0.334], [-6.291, 1.816, 0.334], [-1.573, 4.54, 0.334], [-3.145, 1.816, 0.334], [-11.009, 4.54, 2.3], [-12.582, 1.816, 2.3], [-7.864, 4.54, 2.3], [-9.436, 1.816, 2.3], [-4.718, 4.54, 2.3], [-6.291, 1.816, 2.3], [-1.573, 4.54, 2.3], [-3.145, 1.816, 2.3], [-9.436, 0.0, 2.872], [-11.009, 2.724, 2.872], [-6.291, 5.448, 2.872], [-7.864, 2.724, 2.872], [-3.145, 5.448, 2.872], [-4.718, 2.724, 2.872], [0.0, 0.0, 2.872], [-1.573, 2.724, 2.872], [-9.439, -0.0, 4.768], [-11.013, 2.726, 4.77], [-6.291, 5.449, 4.769], [-7.865, 2.727, 4.776], [-3.147, 5.447, 4.78], [-4.72, 2.727, 4.77], [-0.006, -0.002, 4.777], [-1.577, 2.726, 4.765], [-11.01, 4.541, 5.425], [-12.591, 1.82, 5.419], [-7.864, 4.549, 5.422], [-9.443, 1.815, 5.419], [-4.724, 4.54, 5.432], [-6.288, 1.815, 5.423], [-1.577, 4.53, 5.436], [-3.146, 1.822, 5.425], [-3.149, 1.825, 7.386], [-0.014, 1.823, 7.378], [-7.866, 4.558, 7.394], [-4.73, 4.54, 7.407], [-11.01, 4.543, 7.399], [-1.578, 4.52, 7.418], [-9.448, 1.812, 7.386], [-6.29, 1.814, 7.391], [-7.869, 2.732, 7.914], [-9.439, 5.45, 7.965], [-6.296, 5.456, 7.981], [-3.155, 0.019, 7.938], [-12.586, 0.02, 7.937], [-11.028, 2.718, 7.954], [-4.718, 2.717, 7.98], [-1.579, 2.686, 8.016], [-3.138, 0.034, 9.817], [-12.603, 0.033, 9.821], [-11.024, 2.712, 9.844], [-4.736, 2.707, 9.876], [-7.882, 2.738, 9.787], [-9.444, 5.454, 9.904], [-6.288, 5.467, 9.918], [-6.327, 1.855, 10.527], [-9.444, 1.844, 10.442], [-1.575, 2.666, 9.949], [-1.581, 4.519, 10.287], [-4.683, 4.538, 10.471], [-11.053, 4.538, 10.454], [-7.862, 4.541, 10.579], [-3.181, 1.783, 10.773], [-12.552, 1.782, 10.777], [-3.685, 4.175, 12.904], [-11.878, 4.159, 12.913], [-7.751, 3.424, 12.924], [-11.962, 1.557, 13.226], [-3.604, 1.559, 13.25], [-1.491, 3.472, 14.158], [-9.908, 3.28, 14.352], [-5.623, 3.299, 14.39], [-5.746, 0.788, 14.602], [-9.806, 0.779, 14.587], [-1.484, 0.894, 14.551], [-7.776, 4.88, 15.22], [-3.564, 5.016, 15.417], [-11.978, 5.011, 15.406], [-11.988, 2.29, 16.066], [-3.566, 2.293, 16.077], [-7.775, 2.202, 16.122], [-9.868, 3.604, 16.956], [-1.485, 3.633, 16.889], [-5.687, 3.606, 16.978], [-9.912, 0.701, 17.245], [-1.488, 0.73, 17.22], [-5.642, 0.702, 17.255], [-11.988, 4.319, 18.338], [-3.563, 4.318, 18.347], [-7.782, 4.343, 18.336], [-11.984, 1.396, 18.696], [-3.573, 1.395, 18.705], [-7.78, 1.395, 18.684], [-9.877, 2.728, 19.475], [-1.486, 2.737, 19.469], [-5.682, 2.726, 19.483], [-9.893, 0.004, 20.227], [-1.493, 0.008, 20.243], [-5.675, 0.003, 20.235], [-11.988, 4.12, 21.018], [-3.579, 4.115, 21.024], [-7.786, 4.134, 21.002], [-12.024, 1.601, 21.376], [-3.548, 1.596, 21.382], [-7.785, 1.633, 21.352], [-9.908, 3.466, 22.498], [-1.491, 3.463, 22.514], [-5.67, 3.461, 22.494], [-9.897, 0.916, 22.708], [-1.493, 0.902, 22.844], [-5.675, 0.911, 22.718]]}}], "notes_on_the_results": {"notes": ["the search could add or remove atoms at the chemical potentials given, as if from a reservoir, and the interface energy includes what that gained; had the two crystals been their only source, with pure elements left over or the alloy's proportions shifted, the same cells would give 1.97 J/m², or less if those elements reacted in turn"]}, "run_times": ["structure search with the learned potential PET-MAD, 2 runs (152 to 209 atoms): 882 to 940 s each on 16 vCPUs (AMD EPYC).", "r²SCAN relaxation in our DFT code, 2 runs (152 to 209 atoms): 372 to 1,158 s each on 16 vCPUs (AMD EPYC).", "r²SCAN single point in our DFT code (152 atoms): 957 s on 16 vCPUs (AMD EPYC).", "r²SCAN single point in our DFT code (209 atoms): 374 s on 16 vCPUs (AMD EPYC)."]}